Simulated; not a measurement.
{"formula": "Rh2CrGe", "space_group": "P4/mmm", "property": "band gap", "method": {"name": "HSE06, without phonons or spin–orbit coupling", "program": "dft", "known_error": "In our tests HSE06 closed several narrow gaps, of up to 0.3 eV, and an optical one of 0.75 eV. A zero can also be false where the real crystal has a lower symmetry."}, "notes": ["The remaining notes are on the crystal's structure and ground state.", "r²SCAN puts the magnetic metals Cr, Fe and Co too low in energy beside many of their compounds, so one that has been made can seem unstable, most of all where that element is among its competing phases.", "r²SCAN can give a metal moments that are too large, or that the real one lacks, and can choose the wrong order."], "caution": "The crystal's structure or ground state is in some doubt; see the notes after the results.", "structure": {"cell": {"a": 4.007, "c": 3.45}, "sites": [["Rh", "2e", 0, 0.5, 0.5], ["Cr", "1a", 0, 0, 0], ["Ge", "1c", 0.5, 0.5, 0]], "relaxed_in": "r²SCAN", "starting_structure": "a calculated one from the Alexandria database"}, "values": {"band_gap_eV": 0.0}, "ground_state": {"method": "r²SCAN", "program": "dft", "energy_above_hull_meV_per_atom": 86, "band_gap_eV": 0.0, "magnetic_order": "antiferromagnetic", "kind_of_order_is_decided_in_this_method": false}, "notes_on_the_results": {"notes": ["The remaining notes are on the crystal's structure and ground state.", "The crystal lies 86 meV per atom above another structure of this formula, one built by analogy with a form of Rh₂CrSn, in space group I4/mmm.", "The magnetic order is undecided, since the lowest states are too close to rank with confidence."]}, "run_times": {"this_property": ["HSE06 single point with band energies (8 atoms, 5×5×5 k-mesh, bands at 10 k-points, spin-polarised): 42 s on 16 vCPUs (Intel Xeon).", "HSE06 single point (8 atoms, 5×5×5 k-mesh, spin-polarised): 23 s on 16 vCPUs (Intel Xeon).", "Together these used 17 vCPU-minutes."]}}